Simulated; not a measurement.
{"formula": "SrMg2Sn2", "space_group": "P4/nmm", "property": "optical response and colour of a metal", "method": {"name": "r²SCAN", "program": "dft", "known_error": "In our tests on 21 metals, its reflectance near 633 nm missed the measured one by 4 percentage points in the median, but by 19 to 28 in copper, TiN and AuAl₂, and in an earlier test by 38 in VN."}, "notes": ["The spectrum is that of independent particles, without local fields or spin–orbit coupling. The free electrons' damping isn't calculated, but taken as 0.1 eV. The transitions between bands are smeared by 0.1 eV, and their lifetimes, which would smooth peaks and dips, are left out.", "A reflectance is a flat surface's at normal incidence, and the colour is that of its mirror reflection in daylight. They and ε are means over polarisations. The film is free-standing and has that mean ε, and the sunlight is AM1.5G. The sphere is far smaller than the wavelength, and a value for a range is a mean over photon energy. The dip is the lowest clear local minimum from 390 to 750 nm, and its place is only rough.", "The lowest plasmon is taken as the first energy at which ε₁ rises through zero with an ε₂ under 2, or under 5 if that zero is sharp. The strongest peak of energy loss can lie far higher. Over 8 eV ε₁ often grazes zero, so the plasmon can be many eV wide, and another zero could have counted. Its energy hasn't been tested against measurement."], "values": {"unscreened_plasma_energy_of_free_electrons_eV": 3.32, "least_unscreened_plasma_energy_over_polarisations_eV": 0.55, "polarisation_of_plasmon_and_onset": "across c", "lowest_plasmon_eV": 11.66, "interband_onset_eV": null, "reflectance_percent": {"450 nm": 49, "550 nm": 55, "633 nm": 47, "650 nm": 46}, "permittivity_at_633_nm": {"ε1": 14, "ε2": 19}, "dip_in_reflectance": {"wavelength_nm": 450, "reflectance_percent": 49}, "interband_ε2": {"0.5 eV": 16, "0.75 eV": 7.7, "1 eV": 6.4, "1.25 eV": 6.3, "1.5 eV": 13, "2 eV": 19, "3 eV": 20, "5 eV": 4.9}, "colour_CIELAB": {"L*": 78, "a*": -5, "b*": 3, "C*": 5}, "sunlight_absorbed_by_an_opaque_piece_percent": 51, "daylight_through_a_10_nm_film_percent": 19, "width_of_hyperbolic_range_eV": 0.3, "absorption_of_a_small_sphere_in_water_um2_per_um3": {"400 to 700 nm": 11, "700 to 1350 nm": 6.1}, "mean_interband_ε2_from_800_to_2500_nm": 8.3}, "structure": {"origin_choice": 2, "cell": {"a": 4.797, "c": 24.381}, "sites": [["Sr", "2c", 0.25, 0.25, 0.1292], ["Sr", "2c", 0.25, 0.25, 0.6186], ["Mg", "2a", 0.75, 0.25, 0], ["Mg", "2c", 0.25, 0.25, 0.4336], ["Mg", "4f", 0.75, 0.25, 0.2533], ["Sn", "2b", 0.75, 0.25, 0.5], ["Sn", "2c", 0.25, 0.25, 0.3205], ["Sn", "2c", 0.25, 0.25, 0.8154], ["Sn", "2c", 0.25, 0.25, 0.9327]], "relaxed_in": "r²SCAN", "starting_structure": "a guess, made by putting other elements into another crystal's structure, and relaxing or resizing it with learned potentials"}, "ground_state": {"method": "r²SCAN", "program": "dft", "energy_above_hull_meV_per_atom": 0, "magnetic_order": "none"}, "notes_on_the_results": {"notes": ["The free electrons' plasma energy is 3.32 eV (4.1 across c and 0.5 along c). The plasmon is given for light polarised across c, where the crystal conducts best. That polarisation's ε₁ first rises through zero at 1.10 eV, but with an ε₂ of 6.9 that is too damped to count as a plasmon. The lowest zero that is sharp, or has little loss, is the plasmon at 11.66 eV.", "Up to 8 eV, the mean ε₂ of the transitions between bands has a local peak of 26 at 2.2 eV. For light polarised across c, the ε₂ of the transitions between bands is already over 1 at 0.3 eV, the lowest energy that is looked at, so no onset is given. A clear window, in which it stays under 1 just above the plasmon, is looked for only where the plasmon lies under 5 eV.", "At 633 nm, by axis, ε is 15 + 13i across c and 12 + 30i along c. Depending on the polarisation, it reflects 42% across c and 56% along c, a contrast of 14 points.", "Between 0.5 and 5 eV, a small sphere of it in water absorbs with its most prominent peak at 1.05 eV, where its cross-section for each volume is 9.8 μm² per μm³ and ε is −1.5 + 7.4i for the polarisation that absorbs most. By 5 eV that cross-section has risen further, to 98. The sphere's plasmon needs ε₁ near −3.5 and a small ε₂.", "From 0.58 eV to 0.88 eV the crystal is hyperbolic: ε₁ is negative for one polarisation and positive for another, and in both larger in size than ε₂. The loss matters least at 0.64 eV, where ε is −30 + 14i across c and 17 + 7.6i along c. Its lower end is set by the positive ε₁, and just beyond it ε is 10 + 12i along c. Its upper end is set by the negative ε₁, and just beyond it ε is −7.7 + 8.1i across c."]}, "run_times": {"this_property": ["r²SCAN single point with independent-particle optics (20 atoms, 128 k-points, 64-point k-mesh for the optics, 290 bands, k·p interpolation between the k-points): 3.5 min on 4 vCPUs (AMD EPYC)."]}}